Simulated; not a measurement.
{"formula": "Ca2Pt2Cu", "space_group": "Immm", "property": "optical response and colour of a metal", "method": {"name": "r²SCAN", "program": "dft", "known_error": "In our tests on 21 metals, its reflectance near 633 nm missed the measured one by 4 percentage points in the median, but by 19 to 28 in copper, TiN and AuAl₂, and in an earlier test by 38 in VN."}, "notes": ["The spectrum is that of independent particles, without local fields or spin–orbit coupling. The free electrons' damping isn't calculated, but taken as 0.1 eV. The transitions between bands are smeared by 0.1 eV, and their lifetimes, which would smooth peaks and dips, are left out.", "A reflectance is a flat surface's at normal incidence, and the colour is that of its mirror reflection in daylight. They and ε are means over polarisations. The film is free-standing and has that mean ε, and the sunlight is AM1.5G. The sphere is far smaller than the wavelength, and a value for a range is a mean over photon energy. The dip is the lowest clear local minimum from 390 to 750 nm, and its place is only rough.", "r²SCAN puts the filled d bands of Cu too high, so any transitions from them begin too low, in a true metal by some tenths of an eV.", "The lowest plasmon is taken as the first energy at which ε₁ rises through zero with an ε₂ under 2, or under 5 if that zero is sharp. The strongest peak of energy loss can lie far higher. Over 8 eV ε₁ often grazes zero, so the plasmon can be many eV wide, and another zero could have counted. Its energy hasn't been tested against measurement."], "structure": {"cell": {"a": 4.256, "b": 5.557, "c": 8.58}, "sites": [["Ca", "4i", 0, 0, 0.303], ["Pt", "4g", 0, 0.2562, 0], ["Cu", "2b", 0, 0.5, 0.5]], "relaxed_in": "r²SCAN", "starting_structure": "a calculated one from the Alexandria database"}, "values": {"unscreened_plasma_energy_of_free_electrons_eV": 4.52, "least_unscreened_plasma_energy_over_polarisations_eV": 3.73, "polarisation_of_plasmon_and_onset": "along b", "lowest_plasmon_eV": 9.06, "interband_onset_eV": null, "reflectance_percent": {"450 nm": 42, "550 nm": 43, "633 nm": 45, "650 nm": 45}, "permittivity_at_633_nm": {"ε1": -0.74, "ε2": 11}, "dip_in_reflectance": {"wavelength_nm": 420, "reflectance_percent": 42}, "interband_ε2": {"0.5 eV": 21, "0.75 eV": 26, "1 eV": 30, "1.25 eV": 14, "1.5 eV": 16, "2 eV": 10, "3 eV": 9.3, "5 eV": 6.9}, "plasmonic_quality_−ε1/ε2_at_633_nm": 0.07, "colour_CIELAB": {"L*": 71, "a*": 1, "b*": 1, "C*": 1}, "sunlight_absorbed_by_an_opaque_piece_percent": 48, "daylight_through_a_10_nm_film_percent": 40, "width_of_hyperbolic_range_eV": 0.0, "absorption_of_a_small_sphere_in_water_um2_per_um3": {"400 to 700 nm": 18, "700 to 1350 nm": 9.1}, "mean_interband_ε2_from_800_to_2500_nm": 22}, "ground_state": {"method": "r²SCAN", "program": "dft", "energy_above_hull_meV_per_atom": 0, "magnetic_order": "none"}, "notes_on_the_results": {"notes": ["The free electrons' plasma energy is 4.52 eV (4.3 along a, 5.4 along b and 3.7 along c). The plasmon is given for light polarised along b, where the crystal conducts best. That polarisation's ε₁ first rises through zero at 1.83 eV, but with an ε₂ of 13 that is too damped to count as a plasmon. The lowest zero that is sharp, or has little loss, is the plasmon at 9.06 eV.", "Up to 8 eV, the mean ε₂ of the transitions between bands has local peaks of 32 at 0.9 eV and 7.9 at 4.7 eV. For light polarised along b, the ε₂ of the transitions between bands is already over 1 at 0.3 eV, the lowest energy that is looked at, so no onset is given. A clear window, in which it stays under 1 just above the plasmon, is looked for only where the plasmon lies under 5 eV.", "At 633 nm, by axis, ε is −8.0 + 12i along a, 1.5 + 14i along b and 4.3 + 5.5i along c. Depending on the polarisation, it reflects 62% along a, 46% along b and 25% along c, a contrast of 37 points.", "Between 0.5 and 5 eV, a small sphere of it in water absorbs with its most prominent peak at 1.16 eV, where its cross-section for each volume is 11 μm² per μm³ and ε is −2.2 + 4.6i for the polarisation that absorbs most. By 5 eV that cross-section has risen further, to 81. The sphere's plasmon needs ε₁ near −3.5 and a small ε₂.", "From 1.26 eV to 4.99 eV, ε₁ is negative for one polarisation and positive for another, and that is the widest of several such stretches. But to count as hyperbolic it has to be larger in size than ε₂ in both, and no such range is 0.05 eV wide. Within that stretch it comes nearest at 1.76 eV, where ε is −12 + 15i along a, −1.3 + 12i along b and 4.3 + 5.6i along c."]}, "run_times": {"this_property": ["r²SCAN single point with independent-particle optics (5 atoms, 576 k-points, 288-point k-mesh for the optics, 89 bands, k·p interpolation between the k-points): 54 s on 4 vCPUs (AMD EPYC)."]}}